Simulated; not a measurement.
{"formula": "YInS3", "space_group": "Ama2", "property": "one free layer's structure and bands, and the energy to peel it off the crystal", "method": {"name": "r²SCAN+rVV10, with HSE06 for the gap that is marked so", "program": "dft", "known_error": "In our tests its exfoliation energies lay within the wide scatter of measurements for three crystals and 35% under the one measurement for a fourth, the gaps of 11 monolayers were on average a fifth narrower than tunnelling spectra give on a substrate (which itself narrows them), and the ionisation energies of three dichalcogenides were within 0.15 eV of the usual values on a substrate, so that with the narrow gaps their affinities came out 0.4 to 0.6 eV too large, while wide-gap BN's ionisation energy was 1.5 eV too small. Those tests were all without HSE06."}, "notes": ["The layer's values leave out spin–orbit coupling.", "The shortest contact between the crystal's layers is S–S.", "The layer was relaxed with about 14 Å of vacuum between its images, keeping its symmetry, and wasn't tested for distortions or unstable vibrations. Its cell is converged to about 0.3% by its stress, with any steps made between relaxations in fixed cells.", "The space group and the ground state are the bulk crystal's, as are the sizes of the errors in the later notes, though their warnings about the method hold for the layer too.", "The remaining notes are on the crystal's structure and ground state.", "The gap in r²SCAN+rVV10 is typically 20 to 30% too narrow, by our tests."], "caution": "Some of these results are doubtful; see the notes after them.", "structure": {"free_layer": {"layer_group_in_its_standard_setting": "pm2_1n", "cell": {"a": 4.016, "b": 6.546, "gamma": 90.0}, "columns": ["element", "x", "y", "height_Å"], "atoms": [["Y", 0.5, 0.5316, -1.629], ["Y", 0.0, 0.0316, 1.629], ["In", 0.0, 0.9696, -2.79], ["In", 0.5, 0.4696, 2.79], ["S", 0.5, 0.8051, -3.763], ["S", 0.0, 0.3373, -2.866], ["S", 0.0, 0.7783, -0.563], ["S", 0.5, 0.2783, 0.563], ["S", 0.5, 0.8373, 2.866], ["S", 0.0, 0.3051, 3.763]], "relaxed_in": "r²SCAN+rVV10"}, "bulk_crystal": {"cell": {"a": 4.044, "b": 20.574, "c": 6.527}, "sites": [["Y", "4b", 0.25, 0.1706, 0], ["In", "4b", 0.25, 0.3838, 0.0576], ["S", "4b", 0.25, 0.0697, 0.7198], ["S", "4b", 0.25, 0.2763, 0.2554], ["S", "4b", 0.25, 0.3911, 0.6892]], "relaxed_in": "r²SCAN+rVV10", "starting_structure": "a guess, made by putting other elements into a known structure and scaling its cell"}}, "values": {"exfoliation_energy_meV_per_Å2": 11.3, "exfoliation_energy_meV_per_atom": 30, "exfoliation_energy_from_a_better_stacking_meV_per_Å2": 15.9, "layer_band_gap_eV": 2.75, "layer_gap_is_direct": true, "layer_valence_top_at": "Γ", "layer_conduction_bottom_at": "Γ", "layer_band_gap_hse06_eV": 3.35, "layer_ionisation_energy_eV": 7.11, "layer_electron_affinity_eV": 4.36, "layer_magnetic_order": "none", "layer_thickness_between_outermost_nuclei_Å": 7.53, "layer_strain_when_freed_percent": {"least": -0.7, "greatest": 0.3}, "layer_spacing_in_the_crystal_Å": 10.29, "shortest_contact_between_layers_Å": 3.51}, "ground_state": {"method": "r²SCAN+rVV10", "program": "dft", "energy_above_hull_meV_per_atom": 71, "magnetic_order": "none"}, "notes_on_the_results": {"notes": ["By an estimate from runs of rigid layers, the crystal would gain 4.6 meV/Å² by sliding its layers to another stacking.", "Where the edges lie is less sure than the gap, since other valleys may come close.", "In HSE06, by the DFT code, at the same positions and without spin–orbit coupling, the layer's gap is 3.35 eV, direct or nearly so. The crystal's gap in HSE06 is 3.03 eV."]}, "run_times": {"this_property": ["r²SCAN+rVV10 single point, 26 runs (10 atoms): from 10 s to 21 s (both of those: 72 k-points) on 4 vCPUs (AMD EPYC), summing to 7.1 min.", "r²SCAN+rVV10 single point, 2 runs (10 atoms, 72 k-points): 8 s each on 16 vCPUs (AMD EPYC).", "r²SCAN+rVV10 relaxation in a fixed cell, 4 runs (10 atoms, 24 k-points, cell with vacuum, 5 steps): 10 to 13 s each on 16 vCPUs (AMD EPYC), summing to 47 s.", "r²SCAN+rVV10 single point with band energies (10 atoms, 24 k-points, bands at 43 k-points, cell with vacuum): 15 s on 16 vCPUs (AMD EPYC).", "r²SCAN+rVV10 single point with band energies (10 atoms, 24 k-points, bands at 8 k-points, cell with vacuum): 16 s on 4 vCPUs (AMD EPYC).", "HSE06 single point with band energies (10 atoms, 18 k-points, bands at 5 k-points): 20 s on 32 vCPUs (AMD EPYC).", "HSE06 single point with band energies (10 atoms, 36 k-points, bands at 2 k-points): 18 s on 16 vCPUs (AMD EPYC).", "Together these used 66 vCPU-minutes."]}}